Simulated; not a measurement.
{"material": "amorphous Zr₂Al₂O₇", "defect": "Al vacancy", "method": "These results are calculated by density functional theory, in the hybrid HSE06 unless a key names another functional. The film is modelled by 6 periodic cells, with no surface, which were chosen from 8 for a low energy and a wide gap. First the learned potential PET-MAD-S 1.6 quenched them from the melt at about 60 K/ps, with springs to keep hot anions from pairing. r²SCAN then aged each by keeping whichever of over 100 local disturbances lowered it, and r²SCAN+rVV10 relaxed it to zero stress. Plain r²SCAN then relaxed its atoms once more. Each site is a random Al atom of a cell. The film only relaxes about the defect, and isn't melted or annealed with it. The search can move the defect by a bond or more, and to another place at each charge. Our plane-wave PAW DFT code relaxed each charge at fixed volume and spin, first in r²SCAN (500 eV) from distorted starts and from the neighbouring charges' structures, and then in HSE06 (450 eV) from the best of those, at Γ. Spin–orbit coupling and zero-point motion are left out. Charged cells have Kumagai and Oba's correction, and vertical levels that of Gake et al., both in our own code, with the film's dielectric constants from perturbation theory in r²SCAN, at Γ in one to three of its cells.", "known_error": "In our tests, mostly on vacancies, H and main-group guests in oxides and nitrides, a site's thermodynamic level in HSE06 moved by 0.05 eV in VASP at the same structures (root mean square), by 0.2 in a cell four times as large, and by 0.2 with 60% more starts, which moved a mean of six sites by 0.1. Most hardly moved, and a few by 1 eV or more. Those starts moved HSE06's vertical levels by 0.4 eV, and formation energies in both HSE06 and r²SCAN by 0.2, apart from two sites in Si₃N₄. Where we compared them, HSE06's gaps of such cells lay from about 1.5 eV under measured ones (SiO₂ and AlN) to about 1 over (Nb₂O₅), so whether a level near an edge is in a real film's gap isn't settled.", "check_against_measurements": "In HSE06, eleven vertical levels in amorphous oxides were 0.9 eV from measured absorption, photoemission and detrapping energies (root mean square), which misses our bar of 0.6, though an absorption also has the attraction that these leave out. The error in a change was 1.2 eV, against 2.1 for predicting none. HSE06's thermodynamic levels in two silicate glasses failed against redox potentials in melts: under 80% of pairs were in order, and changes were worse than predicting none. A melt compensates each charge and these cells don't, and the errors follow the defect's charge, by about 1 eV for each unit.", "definitions": "A level is the Fermi level at which two relaxed charges are equal in energy, whatever barrier lies between them. A vertical level keeps the atoms of its first charge, and has no attraction between electron and hole. Each method's edges are its own highest filled and lowest empty levels of the same cell with nothing added. They can be tail states, and they and the film's own traps can lie on the miscoordinated atoms that a fast quench leaves. U is the level at which a charge gains an electron less that at which it loses one. It is given only at sites where every carrier is on or beside the defect, so its mean needn't be the difference of the mean levels. A carrier counts as spread if under about half of it lies in a sphere of 15 atoms' volume. So small a cell can't hold a shallow, hydrogen-like state. A state with no unpaired electron is spin-restricted. Each method has its own state of each charge, which is the lowest that it found, except that one with a spread carrier has to be 0.7 eV lower to count, and one with a carrier trapped elsewhere 0.5 eV. Charges that weren't tried can be lower, as the film itself can trap further carriers. A bond is any contact within 0.45 Å of the covalent radii's sum that no third atom bridges at over 80°. Formation energies have the Fermi level at the method's own valence edge, and exchange atoms with fcc Al. They leave out what the glass itself gained, where undoing the defect shows a gain. An atom's spin or share is that in its Voronoi cell.", "charges_tried": ["−1", "−2", "−3"], "site": "1 of 6", "place_angstrom": [4.49, 6.7, 8.56], "bonds_of_the_Al_that_was_there_in_r2scan": "O at 1.75, O at 1.75, O at 1.81, O at 1.83 Å", "the_host_cells_atoms_by_number_of_bonds_in_r2scan": {"Al": {"4": 6, "5": 12, "6": 2}, "O": {"3": 49, "4": 20, "5": 1}, "Zr": {"5": 1, "6": 5, "7": 11, "8": 3}}, "structure_before_relaxing_made_from_the_r2scan_host": {"lattice_angstrom": [[10.687, 0.014, -0.02], [0.013, 10.925, -0.003], [-0.019, -0.003, 10.468]], "positions_angstrom": {"Al1": [6.76, 8.61, 7.38], "Al2": [6.93, 5.65, 7.02], "Al3": [1.57, 10.05, 5.78], "Al4": [-0.47, 3.11, 3.59], "Al5": [4.49, 10.68, 9.73], "Al6": [6.2, 10.56, 2.06], "Al7": [4.22, 9.47, 6.69], "Al8": [9.28, 9.75, 7.52], "Al9": [1.66, 5.19, 5.63], "Al10": [7.29, 9.53, 4.71], "Al11": [7.59, 9.87, 10.31], "Al12": [7.41, 6.09, 4.16], "Al13": [9.52, 4.32, 1.08], "Al14": [3.92, 2.64, 0.07], "Al15": [1.07, 5.98, 2.55], "Al16": [9.47, 0.79, 5.26], "Al17": [6.32, 3.26, 4.87], "Al18": [4.49, 6.58, 5.16], "Al19": [0.92, 8.93, 2.6], "O20": [3.4, 10.61, 5.44], "O21": [5.0, 8.1, 7.64], "O22": [8.96, 2.8, 2.08], "O23": [4.42, 8.3, 1.84], "O24": [9.03, 2.48, 4.87], "O25": [7.28, 6.44, 2.33], "O26": [1.85, 5.67, 0.85], "O27": [8.64, 0.37, 6.73], "O28": [8.76, 5.89, 5.44], "O29": [1.59, 9.46, 4.12], "O30": [7.3, 7.07, 8.02], "O31": [1.84, 4.18, 7.26], "O32": [-0.1, 4.56, 2.58], "O33": [3.35, 9.39, 9.82], "O34": [4.6, 3.74, 5.22], "O35": [5.9, 10.43, 0.28], "O36": [7.5, 9.87, 8.48], "O37": [0.56, 0.66, 5.73], "O38": [7.86, 1.96, 8.69], "O39": [0.34, 3.85, 5.24], "O40": [8.67, 10.65, 4.12], "O41": [4.57, 6.05, 3.49], "O42": [3.37, 0.95, -0.08], "O43": [6.15, 1.55, 5.48], "O44": [7.76, 4.23, 10.83], "O45": [3.23, 2.04, 6.56], "O46": [9.56, 6.17, 0.76], "O47": [4.72, 6.81, 10.28], "O48": [3.39, 5.73, 6.22], "O49": [5.83, 9.82, 3.61], "O50": [10.38, 10.58, 8.75], "O51": [10.85, 1.46, 3.15], "O52": [6.22, 6.38, 5.51], "O53": [2.86, 2.98, 1.46], "O54": [1.32, 1.43, 8.67], "O55": [3.83, 11.28, 2.9], "O56": [-0.14, 3.57, 10.28], "O57": [8.04, 7.96, 3.96], "O58": [2.02, 7.59, 2.29], "O59": [8.65, 0.41, 0.11], "O60": [5.28, 2.63, 3.27], "O61": [5.44, 5.22, 8.05], "O62": [10.5, 7.3, 3.24], "O63": [6.11, 9.84, 6.15], "O64": [4.06, 8.25, 5.14], "O65": [10.73, 9.19, 6.3], "O66": [0.7, 6.62, 6.08], "O67": [2.1, 5.26, 3.86], "O68": [5.67, 2.58, 10.62], "O69": [5.45, 2.52, 7.94], "O70": [8.13, 8.13, -0.07], "O71": [1.08, 8.46, 9.91], "O72": [8.28, 4.87, 8.16], "O73": [7.13, 3.94, 6.31], "O74": [0.46, 0.96, 0.63], "O75": [10.11, 9.51, 1.95], "O76": [4.85, 10.79, 8.02], "O77": [7.09, 1.13, 2.26], "O78": [2.7, 6.63, 8.82], "O79": [5.02, 4.55, 1.55], "O80": [10.09, 2.78, 7.62], "O81": [0.17, 5.92, 8.7], "O82": [8.25, 8.75, 6.21], "O83": [7.69, 9.65, 1.75], "O84": [3.33, 3.76, 9.31], "O85": [1.99, 10.05, 1.59], "O86": [2.6, 2.41, 3.89], "O87": [2.4, 9.23, 7.21], "O88": [7.17, 4.32, 3.7], "O89": [9.74, 8.08, 8.17], "Zr90": [3.94, 3.85, 7.23], "Zr91": [2.01, 1.23, 2.18], "Zr92": [6.78, 3.53, 9.09], "Zr93": [1.47, 4.69, 9.6], "Zr94": [6.59, 0.8, 7.35], "Zr95": [9.14, 0.49, 2.08], "Zr96": [9.2, 3.98, 6.33], "Zr97": [3.71, 4.08, 3.12], "Zr98": [3.67, 9.29, 3.45], "Zr99": [9.92, 1.6, 9.38], "Zr100": [9.8, 7.68, 5.22], "Zr101": [2.82, 7.72, 0.36], "Zr102": [8.96, 6.59, 9.25], "Zr103": [1.26, 2.2, 6.86], "Zr104": [5.43, 6.49, 1.69], "Zr105": [4.16, 1.43, 4.74], "Zr106": [1.51, 10.52, 9.91], "Zr107": [8.81, 7.86, 1.89], "Zr108": [6.8, 3.1, 1.9], "Zr109": [1.06, 7.73, 7.9]}}, "gap_in_hse06_ev": 5.54, "gap_in_r2scan_ev": 4.32, "levels": [{"charges": "−1/−2", "above_valence_edge_in_hse06_ev": 1.63, "below_conduction_edge_in_hse06_ev": 3.91, "above_valence_edge_in_r2scan_ev": 0.61}, {"charges": "−2/−3", "above_valence_edge_in_hse06_ev": 1.83, "below_conduction_edge_in_hse06_ev": 3.71, "above_valence_edge_in_r2scan_ev": 1.11}], "vertical_levels": [{"from_charge": "−2", "to_charge": "−3", "above_valence_edge_in_hse06_ev": 3.96, "below_conduction_edge_in_hse06_ev": 1.58}], "u_by_charge_in_hse06_ev": {"−2": 0.2}, "states_in_hse06": [{"charge": "−1", "unpaired_electrons": 0, "carriers": "on or beside the defect", "lowest_of_the_charges_tried_at_fermi_levels": "below 1.63 eV", "formation_energy_in_r2scan_ev": 11.77, "correction_included_in_hse06_ev": 0.23, "new_bonds_between_anions": ["O21–O76 at 1.50 Å"], "other_minima": [{"uncorrected_energy_over_this_in_hse06_ev": -0.32, "unpaired_electrons": 0, "carriers": "some trapped elsewhere in the film"}, {"uncorrected_energy_over_this_in_hse06_ev": 0.22, "unpaired_electrons": 2, "carriers": "some trapped elsewhere in the film"}], "unpaired_electrons_tried_in_either_method": [0, 2], "starts": {"HSE06": 5, "r²SCAN": 19}, "largest_force_ev_per_angstrom": 0.027, "relaxed_positions_of_atoms_that_moved_over_0.15_angstrom": {"Al1": [6.88, 8.74, 7.4], "Al5": [4.44, 10.57, 9.94], "Al7": [4.15, 9.4, 6.56], "O21": [5.1, 9.01, 8.13], "O23": [4.57, 8.39, 1.97], "O26": [1.71, 5.56, 0.78], "O29": [1.66, 9.3, 4.14], "O30": [7.09, 7.12, 7.97], "O33": [3.25, 9.36, 9.96], "O47": [4.53, 6.64, 10.45], "O58": [2.02, 7.55, 2.12], "O61": [5.53, 4.9, 8.07], "O64": [4.18, 8.21, 5.21], "O69": [5.46, 2.28, 7.99], "O76": [4.92, 10.5, 8.17], "O78": [2.37, 6.49, 8.84], "O81": [-0.04, 5.84, 8.56], "O85": [1.95, 10.15, 1.7], "Zr93": [1.39, 4.72, 9.47], "Zr94": [6.74, 0.84, 7.32], "Zr101": [2.79, 7.49, 0.15]}}, {"charge": "−2", "unpaired_electrons": 1, "carriers": "on or beside the defect", "lowest_of_the_charges_tried_at_fermi_levels": "above 1.63 eV and below 1.83 eV", "formation_energy_in_r2scan_ev": 12.37, "correction_included_in_hse06_ev": 0.66, "atoms_with_most_spin": [{"atom": "O21", "spin": 0.73, "from_where_the_vacancy_was_made_angstrom": 2.0, "bonds": "Al at 1.83, Al at 1.84 Å"}, {"atom": "O76", "spin": 0.25, "from_where_the_vacancy_was_made_angstrom": 4.1, "bonds": "Al at 1.76, Al at 1.93, Zr at 2.19 Å"}], "other_minima": [{"uncorrected_energy_over_this_in_hse06_ev": 0.21, "unpaired_electrons": 1}, {"uncorrected_energy_over_this_in_hse06_ev": 0.41, "unpaired_electrons": 1}], "unpaired_electrons_tried_in_either_method": [1], "starts": {"HSE06": 3, "r²SCAN": 13}, "largest_force_ev_per_angstrom": 0.028, "relaxed_positions_of_atoms_that_moved_over_0.15_angstrom": {"Al6": [6.15, 10.38, 2.06], "O21": [5.08, 8.51, 7.99], "O23": [4.88, 8.63, 2.06], "O26": [1.66, 5.59, 0.75], "O29": [1.68, 9.32, 4.12], "O33": [3.27, 9.35, 9.94], "O41": [4.43, 6.18, 3.51], "O47": [4.53, 6.72, 10.54], "O49": [5.88, 10.07, 3.78], "O58": [2.11, 7.58, 2.1], "O61": [5.53, 4.97, 8.07], "O64": [4.19, 8.27, 5.3], "O78": [2.36, 6.49, 8.81], "O79": [5.11, 4.57, 1.75], "O81": [-0.04, 5.82, 8.51], "O84": [3.2, 3.68, 9.28], "O85": [1.91, 10.18, 1.62], "Zr93": [1.36, 4.7, 9.45], "Zr98": [3.79, 9.33, 3.57], "Zr101": [2.74, 7.49, 0.09], "Zr104": [5.39, 6.6, 1.78]}}, {"charge": "−3", "unpaired_electrons": 0, "lowest_of_the_charges_tried_at_fermi_levels": "above 1.83 eV", "formation_energy_in_r2scan_ev": 13.49, "correction_included_in_hse06_ev": 1.27, "unpaired_electrons_tried_in_either_method": [0], "starts": {"HSE06": 2, "r²SCAN": 11}, "largest_force_ev_per_angstrom": 0.022, "relaxed_positions_of_atoms_that_moved_over_0.15_angstrom": {"Al2": [6.86, 5.61, 7.16], "Al6": [6.14, 10.38, 2.03], "Al10": [7.35, 9.7, 4.73], "Al12": [7.43, 5.91, 4.21], "Al18": [4.6, 6.82, 5.57], "O21": [5.03, 7.92, 7.16], "O23": [4.92, 8.69, 2.01], "O25": [7.31, 6.49, 2.49], "O26": [1.64, 5.68, 0.78], "O28": [8.91, 5.9, 5.26], "O34": [4.72, 3.72, 5.31], "O40": [8.7, 10.81, 4.11], "O41": [4.59, 6.16, 3.73], "O47": [4.54, 6.68, 10.67], "O49": [5.87, 10.15, 3.76], "O57": [8.22, 8.21, 3.88], "O58": [2.25, 7.67, 2.16], "O61": [5.56, 4.93, 8.13], "O62": [10.61, 7.31, 3.09], "O64": [3.98, 8.35, 5.03], "O69": [5.44, 2.38, 8.02], "O73": [7.28, 3.98, 6.29], "O76": [4.81, 10.64, 8.02], "O77": [7.04, 1.06, 2.12], "O78": [2.38, 6.5, 8.85], "O79": [5.13, 4.6, 1.84], "O81": [-0.02, 5.8, 8.49], "O85": [1.95, 10.19, 1.65], "Zr93": [1.38, 4.73, 9.48], "Zr96": [9.3, 4.09, 6.42], "Zr97": [3.85, 4.15, 3.33], "Zr101": [2.8, 7.5, 0.11], "Zr104": [5.38, 6.64, 1.96]}}]}